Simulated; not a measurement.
{"fragment": "CH3", "formula": "CH3", "covered_by": "O*, 13 in the cell, or 13.4 a nm²", "face": "CsCl-type RuSi(110)", "about": "Part of a network of reactions for the thermal atomic layer deposition of RuSi on itself. The slab was cut from the crystal at rev-vdW-DF2's lattice (a = 2.931 Å), and is 6.3 Å thick, with its lowest 50% of atoms held and Ru and Si outermost. In rev-vdW-DF2 it had the lowest surface energy of 8 endings of 5 low-index faces that aren't polar, each in its smallest cell, at chemical potentials midway between those of the film's equilibria with its two neighbouring solids. In rev-vdW-DF2's tests of this slab with Cl, CO and an adatom, a finer k-mesh than the energies' moved an energy of adsorption by up to 0.03 eV (1.5%), a wider cell (where the site was the same) by 0.02 eV (1.1%), and more held layers by 0.04 eV (2.2%), where the percentages are of those energies' mean size. The film is taken to be this form of the crystal, though it may grow in another, or be amorphous.", "method": "Plane-wave PAW DFT in our DFT code. rev-vdW-DF2 made the structures and vibrations, from starts that learned potentials proposed, and r²SCAN+rVV10, optB88-vdW and RPBE are single points on those structures. optB88-vdW is close kin to rev-vdW-DF2, so their agreement shows little. RPBE has no dispersion, so it binds large fragments too weakly, to the slab and to each other. A star marks what is adsorbed. Energies are electronic, with no zero-point energy unless they say so. PET-MAD ran with D3 dispersion. The slab is Ru32Si32, with its lowest 32 atoms held, in a cell of 0.97 nm² by 25 Å, with a dipole correction. Its k-mesh is 2×2 shifted for structures and 3×3 for energies, which are extrapolated from a Gaussian smearing of 0.2 eV. Each energy had a search for lower electronic states. rev-vdW-DF2's also tested for a magnet, and the other methods have spin only where it found one. In a bond or a structure the slab's atoms are marked (s) and the layer's (l), and z is from the slab's highest atom under the layer alone. Atoms count as bonded within 1.22 times the sum of their covalent radii plus 0.1 Å, and hollows of different stacking aren't told apart. Wavenumbers are with the slab held still, so by the reduced mass the stretch of a bond to one of its atoms is too low, by up to about half where that atom is much the lighter. The layer is held still too, so the stretch of a heavy atom's bond to one of its light atoms can be several times too low. The layer's copies are spectators, and whatever the equation names is added to them. Every structure has that same count, which stay whole on the slab but are arranged anew, and its energy is taken against the layer alone, as its own search arranged it, which needn't be the lowest way. What is added can squeeze the spectators into the rest of a small cell, which can cost more than on a wide face at this coverage. Only a metal atom that is added, bare or in a complex, may bond to spectators, and not if one of its ligands is their like. Any other bond to one counts as another species, and so as another step. Whether such a layer would form, or last at a process's temperature, isn't tested here.", "the_layer_alone_in_rev-vdW-DF2": {"copies_by_their_bonds": {"O to 2 Ru and 1 Si": 5, "O to 2 Si": 5, "O to 1 Ru and 2 Si": 2, "O to 1 Ru and 1 Si": 1}, "copies_under_a_slab_atom": 1, "it_rebuilds_the_face": "It moves atoms of the slab by up to about 1.5 Å."}, "known_errors": ["Against 9 binding energies of H, O and small molecules on Ru, Rh and Ir, derived from measurements, the mean absolute error was 0.33 eV (29% of the mean size) in rev-vdW-DF2, 0.49 (43%) in r²SCAN+rVV10, 0.33 (29%) in optB88-vdW and 0.29 (25%) in RPBE. In rev-vdW-DF2, all of them were too strong. RPBE's error is mostly that of NH₃ and two alkanes, which it binds too weakly or not at all. In rev-vdW-DF2, 7 differences between them of over 0.2 eV (0.61 on average) were 25% off, and 100% had the right sign. So rev-vdW-DF2 missed our pass mark (0.2 eV and 25%, with differences under 50% off and 85% right in sign). Trends between faces are barely tested. No measured case had a halogen, a precursor or a large ligand, or was on Mo or a compound.", "That check is of clean faces. Among spectators only two values were checked, water's binding among O on Ru and CO's barrier to burning among O on Rh (with 0.44 of a layer, against the measured 0.5), and the mean absolute error was 0.18 eV (20% of the mean size) in rev-vdW-DF2, 0.33 (37%) in r²SCAN+rVV10, 0.18 (21%) in optB88-vdW and 0.27 (30%) in RPBE. These are too few for a pass.", "A lower arrangement may exist. A fragment that is no step's reactant has seldom had such a start.", "Of 161 random states and tops on covered faces, a search twice as long from another seed found one lower by over 0.1 eV for 29 (18%), by 1.12 eV at most, and only a higher one for 25. It found one for 1 of the 2 that had none.", "In 14 random cases with no spin in the narrower cells, VASP's r²SCAN+rVV10 gave the saddles' heights over their two ends within 0.008 eV of this program's on average (1.0% of their mean size), and 0.04 eV at worst."], "search": "The learned potential PET-MAD relaxed 128 starts, and then 64 changes to the lowest. Some were set aside, as it bonded to a spectator (21 starts); two spectators came within bonding distance (4 starts); one of the slab's atoms left its site (4 starts). Another learned potential relaxed the lowest again. DFT relaxed 4 of the proposed structures.", "reaction": "CH3(g) → CH3*", "its_energy_eV": {"covered": {"rev-vdW-DF2": -2.49, "r²SCAN+rVV10": -2.56, "optB88-vdW": -2.63, "RPBE": -2.02, "range": "0.61 eV, 25% of their mean size (0.14 eV without RPBE)", "signs": "agree"}, "clean": {"rev-vdW-DF2": -1.84, "r²SCAN+rVV10": -1.68, "optB88-vdW": -1.8, "RPBE": -1.34}}, "rise_from_the_clean_face_eV": {"rev-vdW-DF2": -0.65, "r²SCAN+rVV10": -0.88, "optB88-vdW": -0.83, "RPBE": -0.68, "range": "0.23 eV, 30% of their mean size (0.23 eV without RPBE)", "signs": "agree"}, "in_rev-vdW-DF2": {"bonded": "C to 1 Si", "bonded_on_the_clean_face": "C to 1 Ru", "bonds_to_the_slab_Å": {"C1–Si(s)": [1.86]}, "own_bonds_Å": {"C1–H2": 1.1, "C1–H3": 1.1, "C1–H4": 1.1}, "bader_charge_e": -0.61, "bader_charges_e": {"C1": -0.72, "H2": 0.04, "H3": 0.04, "H4": 0.04}, "work_function_eV": {"the_layer_alone": 5.71, "with_it": 5.34}, "to_the_nearest_spectators_Å": ["C1–O(l) 2.83", "C1–O(l) 2.89", "H4–O(l) 3.09"], "structure_Å": "C1 0.00 0.00 2.07; H2 0.72 -0.23 2.87; H3 -0.29 1.06 2.16; H4 -0.89 -0.63 2.20; Si(s) 0.81 -0.34 0.43; O(l) 2.13 0.68 0.32; O(l) 1.28 -1.96 0.37; O(l) -2.46 -0.91 -0.45"}, "doubts": ["Some of these results are doubtful; see the notes after them."], "notes_on_the_results": {"doubts": ["CH3*, with the layer, moves an atom of the slab by about 2.07 Å, so it doesn't simply lie on the face as that was cut.", "In rev-vdW-DF2 2 of 4 starts of CH3* didn't stay as they were. The lowest of those moved an atom of the surface by 2.4 Å, 0.70 eV below the given state, which may be short-lived."]}, "run_times": ["a search for a fragment's layers with the learned potential PET-MAD (84 atoms): 2,364 s on 16 vCPUs (AMD EPYC).", "anneals by molecular dynamics, and relaxations with a learned potential, and not DFT (77 atoms): 100 s on one shared H100.", "relaxations with a learned potential, and not DFT, 2 runs (77 to 81 atoms): 1 to 2 s each on one shared H100.", "rev-vdW-DF2 relaxation of a slab in our DFT code, 9 runs (77 to 81 atoms): 63 to 246 s each on 16 vCPUs (AMD EPYC, Intel Xeon).", "rev-vdW-DF2 single point on a slab in our DFT code, with a search for lower electronic states, 6 runs (77 to 81 atoms): 40 to 894 s each on 16 vCPUs (AMD EPYC, Intel Xeon).", "a search for a fragment's poses with the learned potential PET-MAD (68 atoms): 98 s on 16 vCPUs (AMD EPYC).", "a search for a fragment's poses among spectators with the learned potential PET-MAD (81 atoms): 586 s on 16 vCPUs (Intel Xeon).", "r²SCAN+rVV10 single point on a slab in our DFT code, with a search for lower electronic states, 3 runs (77 to 81 atoms): 112 to 197 s each on 16 vCPUs (AMD EPYC, Intel Xeon).", "optB88-vdW single point on a slab in our DFT code, with a search for lower electronic states, 3 runs (77 to 81 atoms): 36 to 47 s each on 16 vCPUs (AMD EPYC, Intel Xeon).", "RPBE single point on a slab in our DFT code, with a search for lower electronic states, 3 runs (77 to 81 atoms): 25 to 43 s each on 16 vCPUs (AMD EPYC, Intel Xeon).", "rev-vdW-DF2 force constants of an adsorbate by finite differences in our DFT code (81 atoms): 445 s on 16 vCPUs (Intel Xeon)."]}